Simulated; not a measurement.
{"formula": "Ba2MgUSe5", "space_group": "Cmc2_1", "property": "magnetic ground state among collinear orders", "method": {"name": "r²SCAN+rVV10", "program": "dft", "known_error": "On compounds of Ce, Yb and the actinides in our tests, it told rightly whether a magnet has a net moment or is an antiferromagnet in 29 of 41, and gave moments to 30 of 43 that have no magnetic order. Its competing phases and elements may have used any of our builds. Put on one zero, their energies agreed within 0.13 meV per atom in nine of ten, but about one magnetic run in fifty ended in another state."}, "notes": ["The moments are spins alone, and a site's is that within a sphere whose radius is about 0.4 of its atom's shortest bond.", "A label such as Se1 counts that element's sites, in the structure's order.", "A partly filled 5f shell has several states in r²SCAN, and a calculation can end in one that is up to 0.1 eV per atom above the lowest, with another gap and another ranking of the magnetic orders.", "The moments on uranium are the spins alone, without the orbital moment, which opposes the spin and is usually as large or larger. The real moments on uranium, and their order, may be quite different, or they may vanish.", "r²SCAN puts the filled 5f levels of uranium too high and the empty ones too low, so the real gap may be much wider than r²SCAN's."], "caution": "Some of these results are doubtful; see the notes after them.", "values": {"magnetic_order": "antiferromagnetic", "kind_of_order_is_decided_in_this_method": true, "net_moment_μB_per_formula_unit": 0.0, "site_moments_μB": {"U": [1.99, -1.99], "Se1": [0.04, -0.04], "Se2": [0.05, -0.05], "Se3": [0.03, -0.03], "Se4": [0.05, -0.05]}, "list_of_orders": [{"order": "the ground state's order (spins opposed in none of the U–U pairs at 4.36 Å, half at 7.17 Å and all at 9.46 Å)", "energy_meV_per_magnetic_atom": -8.3}, {"order": "spins opposed in none of the U–U pairs at 4.36 Å, half at 7.17 Å and none at 9.46 Å", "energy_meV_per_magnetic_atom": -3.7}, {"order": "spins opposed in none of the U–U pairs at 4.36 Å, none at 7.17 Å and all at 9.46 Å", "energy_meV_per_magnetic_atom": -0.9}, {"order": "spins opposed in none of the U–U pairs at 4.36 Å, all at 7.17 Å and all at 9.46 Å", "energy_meV_per_magnetic_atom": -0.4}, {"order": "parallel spins", "energy_meV_per_magnetic_atom": 0}, {"order": "spins opposed in all of the U–U pairs at 4.36 Å, half at 7.17 Å and half at 9.46 Å", "energy_meV_per_magnetic_atom": 1.4}]}, "structure": {"cell": {"a": 4.357, "b": 18.408, "c": 13.296}, "sites": [["Ba", "4a", 0, 0.1084, 0], ["Ba", "4a", 0, 0.1272, 0.3746], ["Mg", "4a", 0, 0.4497, 0.2421], ["U", "4a", 0, 0.2079, 0.6704], ["Se", "4a", 0, 0.0552, 0.6398], ["Se", "4a", 0, 0.2872, 0.0303], ["Se", "4a", 0, 0.3097, 0.3135], ["Se", "4a", 0, 0.3576, 0.6842], ["Se", "4a", 0, 0.4961, 0.9134]], "relaxed_in": "r²SCAN+rVV10", "starting_structure": "a calculated one from the Alexandria database"}, "ground_state": {"method": "r²SCAN+rVV10", "program": "dft", "energy_above_hull_meV_per_atom": 22}, "notes_on_the_results": {"notes": ["By their coarse meshes of k-points, the list's energies can be several meV off.", "Spins are parallel out to 4.36 Å, and opposed in half of the U–U pairs at 7.17 Å and in none at 8.71 Å.", "This is the lowest state found from eight collinear starts. The list's distances and energies, per U, are from rougher runs with fewer k-points, on the structure relaxed from parallel spins. With the full k-points, and relaxed only where that promised a gain, this state lies 7.6 meV per U below parallel spins. Relaxing this order promised next to no gain, so its structure is the one to which the parallel start relaxed. The list leaves out further states, from +0.2 up.", "Its bands and formation energy have no values with spin–orbit coupling, since the further runs for that didn't find the crystal's gap again, even without the coupling.", "The sizes of their spin moments in μB with the coupling, and in brackets without it, are: U 1.84 (2.00)."]}}